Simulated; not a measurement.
{"formula": "Sr4RhGa3", "space_group": "Pmm2", "property": "Bader charges", "method": {"name": "r²SCAN, with Bader's analysis of the density", "program": "our DFT code", "known_error": "In our tests on over 100 crystals, our DFT code's and VASP's mean charges of an element differed by 0.01 e in the median, and by about 0.3 e at most, in perchlorates, where our DFT code's match a calculation with all the electrons."}, "notes": ["Sites are numbered by element in the order of the structure's list, and are given only where an element's atoms differ by 0.05 e or more.", "A Bader charge is not an oxidation state: in a salt it's usually smaller, and in an alloy it also counts how the atoms share the space.", "Our own script averages the atoms' charges, and gives any maximum of the density on a bond between two like atoms of a non-metal or metalloid to those atoms.", "Electrons between the atoms, as in an electride, count as an atom's unless the density has a maximum there."], "structure": {"cell": {"a": 4.377, "b": 4.704, "c": 11.595}, "sites": [["Sr", "1a", 0, 0, 0], ["Sr", "1b", 0, 0.5, 0.4808], ["Sr", "1c", 0.5, 0, 0.7077], ["Sr", "1d", 0.5, 0.5, 0.2061], ["Rh", "1a", 0, 0, 0.2998], ["Ga", "1b", 0, 0.5, 0.7923], ["Ga", "1c", 0.5, 0, 0.3984], ["Ga", "1d", 0.5, 0.5, 0.9102]], "relaxed_in": "r²SCAN", "starting_structure": "a calculated one from the Alexandria database"}, "values": {"mean_charges_e": {"Sr": 1.27, "Rh": -1.68, "Ga": -1.13}, "charges_of_unlike_sites_e": {"Ga1": -1.27, "Ga2": -0.86, "Ga3": -1.28}, "mean_basin_volumes_Å3": {"Sr": 23.2, "Rh": 37.8, "Ga": 36.1}}, "ground_state": {"method": "r²SCAN", "program": "our DFT code", "energy_above_hull_meV_per_atom": 43, "magnetic_order": "none"}, "run_times": {"this_property": ["Our DFT code, r²SCAN single point with Bader charges (8 atoms, 384 k-points): 51 s on 4 vCPUs (AMD EPYC)."]}}